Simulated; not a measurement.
{"formula": "CsLaHgI6", "space_group": "C2", "property": "orbital make-up of the electronic states", "method": {"name": "r²SCAN+rVV10, with Löwdin's projections of the states", "program": "our DFT code", "known_error": "In our tests on 61 crystals, our DFT code and VASP agreed within 0.05 eV on a centre and 1 point on a share nine times in ten, but another choice of orbitals often changes a share by 10 to 60% of itself, and typically moves a centre by 0.1 eV, or by 0.3 for an early metal's d and 0.7 for a metal's p."}, "notes": ["Our DFT code projects the states on free atoms' orbitals, made orthogonal by Löwdin's method, and our own script averages over energy, so counts and shares are approximate.", "A shell's centre is the mean energy of the middle 80% of its filled states, over all its element's atoms, and its marks are the means around their 10% and 90% points. Its count includes its share of the bonds, so a formally empty shell has one too.", "Energies are from the valence-band top, and states are counted down to −12 eV, or −17 for Cs 5p, La 5d, Hg 5d and I 5p. A shell may have gaps between its marks, so its centre is a mean and needn't be a level. Weight in a distant band can pull a mark far out, and the centre too.", "The shares of the highest filled and the lowest empty state are means over any states that are degenerate with them. Those within 0.3 eV can differ, since a flatter band nearby can outweigh that state.", "The empty d shell of Cs isn't projected on, so the other atoms' shares take in part of that weight.", "The d shell of La is wide enough to take in part of the neighbours' states, so its weight in the filled states can be too high.", "The f shell of La is empty in the free atom, so its count is mixed in from other states, and its weight in the filled states depends much on the projection.", "r²SCAN puts the empty f levels of La too low, so their share of the lowest empty states can be too high.", "These states are calculated without spin–orbit coupling, which would split Cs 5p, Hg 5d and I 5p.", "The remaining notes are on the crystal's structure and ground state.", "The gap of a halide in r²SCAN+rVV10 is typically 25 to 35% too narrow, by our tests.", "With spin–orbit coupling a gap in r²SCAN+rVV10 is usually too narrow, so it needn't be nearer the real one than the gap without."], "caution": "Some of these results are doubtful; see the notes after them.", "structure": {"cell": {"a": 7.747, "b": 14.532, "c": 8.071, "beta": 97.78}, "sites": [["Cs", "2a", 0, 0, 0], ["La", "2b", 0, 0.3334, 0.5], ["Hg", "2b", 0, 0.637, 0.5], ["I", "4c", 0.158, 0.4935, 0.2996], ["I", "4c", 0.2178, 0.1945, 0.2841], ["I", "4c", 0.2184, 0.7869, 0.2045]], "relaxed_in": "r²SCAN+rVV10", "starting_structure": "a calculated one from the Alexandria database"}, "values": {"filled_shells": {"Cs 5p": {"electrons_per_atom": 6.0, "centre_eV": -7.31, "lower_mark_eV": -7.4, "upper_mark_eV": -7.3}, "La 5d": {"electrons_per_atom": 1.7, "centre_eV": null, "lower_mark_eV": null, "upper_mark_eV": -0.6}, "La 4f": {"electrons_per_atom": 0.2, "centre_eV": -0.64, "lower_mark_eV": -2.6, "upper_mark_eV": -0.2}, "Hg 5d": {"electrons_per_atom": 10.0, "centre_eV": -6.0, "lower_mark_eV": -6.3, "upper_mark_eV": -5.4}, "I 5p": {"electrons_per_atom": 5.4, "centre_eV": -1.1, "lower_mark_eV": -2.5, "upper_mark_eV": -0.2}}, "shares_within_0.3_eV_of_the_valence_band_top_percent": {"I 5p": 95, "La 5d": 1, "La 4f": 1, "Hg 5d": 1, "the rest": 2}, "shares_within_0.3_eV_of_the_conduction_band_bottom_percent": {"I 5p": 37, "La 5d": 10, "La 4f": 3, "Hg 5d": 1, "the rest": 49}, "shares_of_the_highest_filled_state_percent": {"I 5p": 92, "La 5d": 3, "Hg 5d": 2, "the rest": 3}, "shares_of_the_lowest_empty_state_percent": {"I 5p": 36, "La 5d": 10, "La 4f": 1, "Hg 5d": 1, "the rest": 53}}, "ground_state": {"method": "r²SCAN+rVV10", "program": "our DFT code", "energy_above_hull_meV_per_atom": 86, "magnetic_order": "none"}, "notes_on_the_results": {"notes": ["Part of La 5d lies far down, among the s bands, which pull its lower mark down to −9.9 eV, and can pull its centre too, which comes out at −2.13 eV, so neither is given as a value.", "The highest energy at which Cs 5p holds most of the states is −7.27 eV, and the next band begins 0.95 eV above that.", "The rest of the states lies in shells that aren't named, such as most elements' outer s, or in no orbital, as between the atoms. At the conduction-band bottom it is so large that the named shells are a poor description. Most metals' empty p shells aren't projected on, so their neighbours' counts and shares take in part of that weight."]}, "run_times": {"this_property": ["Our DFT code, r²SCAN+rVV10 single point with density of states (9 atoms, 4×4×4 k-mesh, 448-point k-mesh for the density of states): 41 s on 16 vCPUs (AMD EPYC)."]}}